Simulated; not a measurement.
{"formula": "NiPd3S4", "space_group": "P4_2/m", "property": "refractive index and optical absorption", "method": {"name": "r²SCAN by independent particles, moved to HSE06's gap, without excitons, local fields, phonons or spin–orbit coupling", "program": "dft"}, "notes": ["The onsets share the error of HSE06's gap. In our tests on eight compounds of Cr, Fe, Co or Ni without moments, HSE06's gap was always wider than the measured one, by 0.5 to 2.3 eV, about as much as it lay above plain r²SCAN's."], "caution": "Some of these results are doubtful; see the notes after them.", "values": {"refractive_index_at_long_wavelengths": 3.79, "electronic_permittivity": 14.4, "refractive_index_at_589_nm": 4.68, "refractive_index_at_589_nm_by_polarisation": {"across c": 4.42, "along c": 5.18}, "birefringence_at_long_wavelengths": 0.104, "birefringence_at_589_nm": 0.76, "abbe_number": null, "onset_of_direct_absorption_at_1_per_μm_eV": 1.41, "onset_above_band_gap_eV": 0.36, "onset_of_direct_absorption_at_10_per_μm_eV": 1.77, "direct_absorption_at_589_nm_per_μm": 30, "efficiency_of_an_ideal_solar_cell_0.5_μm_thick_by_direct_absorption_percent": 22.3}, "structure": {"cell": {"a": 6.399, "c": 6.544}, "sites": [["Ni", "2c", 0, 0.5, 0], ["Pd", "2e", 0, 0, 0.25], ["Pd", "4j", 0.4586, 0.2584, 0], ["S", "8k", 0.1802, 0.3202, 0.2237]], "relaxed_in": "r²SCAN", "starting_structure": "a calculated one, made by putting other elements into a structure from the Materials Project or the Crystallography Open Database and relaxing it with the learned potential PET-OMat"}, "ground_state": {"method": "r²SCAN", "program": "dft", "energy_above_hull_meV_per_atom": 0, "magnetic_order": "none"}, "notes_on_the_results": {"notes": ["The shift to HSE06's gap, of 0.93 eV, is probably set by d or f levels. It would then be false for the other transitions, and this spectrum far from the real one.", "Every transition is moved up by 0.93 eV, which makes the least direct gap 1.36 eV, as in HSE06. The band gap in HSE06 is 1.05 eV, and without phonons nothing is absorbed between the two.", "The transition across r²SCAN's least direct gap, at Γ, is weak: its Kane energy 2|p|²/m is 0.13 eV, as a mean over polarisations (0.00 across c and 0.40 along c). That is summed over the 2 transitions within about 0.03 eV of the lowest. The first transition at that point whose mean Kane energy is 1 eV or more lies 2.02 eV higher.", "Some polarisation reaches 1 per μm at 1.37 eV, and at 1.46 eV all of them do, a spread of 0.10 eV. By axis, it is first reached at 1.46 eV across c and 1.37 eV along c.", "Up to 8 eV, the mean ε₂, smoothed by 0.1 eV, has a peak of 19 at 2.6 eV.", "Light of 589 nm lies above the direct gap, so the index there is the real part of a complex one, which we haven't tested and which can change fast with the wavelength. The mean index doesn't rise from 656 nm to 486, where it is 4.93 and 4.38, so it has no Abbe number.", "Sunlight (AM1.5G) offers 45.7 mA/cm² above the band gap of 1.05 eV, of which a film 500 nm thick on a mirror, with no reflection at its front, absorbs 32.3 by direct transitions. With only the radiative loss of a perfect absorber with that gap, a film's efficiency would be 22.3%. With so indirect a gap a real film also absorbs with a phonon's help, as silicon does, and could be far more efficient. That is as uncertain as the absorption near the edge.", "The shift exceeds the gap that it corrects, so the strength of the absorption near the edge is uncertain.", "The remaining notes are on the crystal's structure and ground state.", "In r²SCAN, a gap as narrow as this crystal's is often half the real one, or less."], "on_the_method": {"known_error": "In our test on pyrite, in which so large a shift was set by d levels, this method put the edge of absorption over 1 eV too high."}}, "run_times": {"this_property": ["HSE06 single point with band energies (16 atoms, 54 k-points, bands at 6 k-points): 39 s on 16 vCPUs (AMD EPYC).", "r²SCAN single point with independent-particle optics, 2 runs (16 atoms, 128 k-points): 26 s (1 k-point for the optics, 60 empty bands) and 15 min (95 empty bands, k·p interpolation between the k-points) on 4 vCPUs (AMD EPYC).", "Together these used 74 vCPU-minutes."]}}